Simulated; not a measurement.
{"formula": "Mg3Zn7Al2", "space_group": "R-3m", "property": "electric field gradients and quadrupole couplings", "method": {"name": "r²SCAN", "program": "dft", "known_error": "In our tests on 74 crystals, 83 quadrupole couplings of various elements lay typically 10% from the measured ones, and within 25% four times in five, though small ones can be far off."}, "notes": ["The gradients are for atoms at rest. Vzz is the tensor's principal value of largest size. A coupling is the size of eQVzz/h, for the isotope's tabulated quadrupole moment Q (Stone, IAEA, INDC(NDS)-0833, 2021). A site's number counts its element's sites in the structure's order."], "caution": "Some of these results are doubtful; see the notes after them.", "values": {"sites": {"Mg1": {"Vzz_1e21_V_per_m2": 0.94, "asymmetry": 0.0, "isotope": "25Mg", "quadrupole_coupling_size_MHz": 4.51, "highest_NQR_line_MHz": 1.35}, "Mg2": {"Vzz_1e21_V_per_m2": 0.36, "asymmetry": 0.0, "isotope": "25Mg", "quadrupole_coupling_size_MHz": 1.71, "highest_NQR_line_MHz": 0.513}, "Zn1": {"Vzz_1e21_V_per_m2": -2.06, "asymmetry": 0.0, "isotope": "67Zn", "quadrupole_coupling_size_MHz": 6.09, "highest_NQR_line_MHz": 1.83}, "Zn2": {"Vzz_1e21_V_per_m2": -0.86, "asymmetry": 0.61, "isotope": "67Zn", "quadrupole_coupling_size_MHz": 2.52, "highest_NQR_line_MHz": 0.712}, "Al": {"Vzz_1e21_V_per_m2": -1.18, "asymmetry": 0.0, "Vzz_axis": "along c", "isotope": "27Al", "quadrupole_coupling_size_MHz": 4.18, "highest_NQR_line_MHz": 1.25}}}, "structure": {"cell": {"a": 5.193, "c": 25.239}, "sites": [["Mg", "3a", 0, 0, 0], ["Mg", "6c", 0, 0, 0.1425], ["Zn", "3b", 0, 0, 0.5], ["Zn", "18h", 0.1642, 0.8358, 0.2476], ["Al", "6c", 0, 0, 0.3335]], "relaxed_in": "r²SCAN", "starting_structure": "a calculated one from the Alexandria database"}, "ground_state": {"method": "r²SCAN", "program": "dft", "energy_above_hull_meV_per_atom": 62, "magnetic_order": "none"}, "notes_on_the_results": {"notes": ["By Löwdin's projections, Al's p orbital along the axis of Vzz holds 1.21 electrons, and the two across it 1.01 each on average. These counts move charge from anions to cations, so they compare only between sites with like neighbours, and to about 0.03 electron. In our tests an imbalance of under 0.2 electron followed the gradient poorly.", "At Mg1, Mg2, Zn1 and Zn2, a coarser mesh of k-points may change the gradient by up to a quarter, or by 0.04 × 10²¹ V/m² where it is small."]}, "run_times": {"this_property": ["r²SCAN single point with electric field gradients (12 atoms, 1,323 k-points): 11 s on 16 vCPUs (AMD EPYC).", "r²SCAN single point with electric field gradients (12 atoms, 500 k-points): 19 s on 4 vCPUs (AMD EPYC).", "r²SCAN single point (12 atoms, 500 k-points): 29 s on 4 vCPUs (AMD EPYC).", "Together these used 6.1 vCPU-minutes."]}}